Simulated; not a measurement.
{"formula": "Ta2Ni21B6", "space_group": "Fm-3m", "property": "Raman spectrum", "method": {"name": "harmonic modes at Γ, from force constants by perturbation theory in r²SCAN", "program": "The DFT code, with our own scripts for the modes and their symmetries", "known_error": "In our tests on 8 metals, half of 23 measured Raman lines were met within 2.1%, but three were 13 to 15% off."}, "notes": ["Only a few kinds of bond are examined in naming a mode's motion, so it may also stretch others.", "The lines' areas aren't calculated.", "The k-points can move a metal's low modes far: in our tests a denser mesh raised one by half in one metal, and made a large imaginary one real in another.", "The values leave out spin–orbit coupling."], "caution": "Some of these results are doubtful; see the notes after them.", "structure": {"cell": {"a": 10.424}, "sites": [["Ta", "8c", 0.25, 0.25, 0.25], ["Ni", "4a", 0, 0, 0], ["Ni", "32f", 0.3841, 0.3841, 0.3841], ["Ni", "48h", 0, 0.1703, 0.1703], ["B", "24e", 0.2679, 0, 0]], "relaxed_in": "r²SCAN", "starting_structure": "a calculated one from the Materials Project"}, "values": {"lines_allowed_by_symmetry": 13, "strongest_line_cm-1": null, "strongest_line_percent_of_area": null, "strongest_line_efficiency_1e-9_per_cm_per_sr": null, "total_efficiency_1e-9_per_cm_per_sr": null, "lines": [{"frequency_cm-1": 93, "symmetry": "T2g", "kinetic_energy_and_motion": "Ta 80%, Ni 20%"}, {"frequency_cm-1": 185, "symmetry": "T2g", "kinetic_energy_and_motion": "Ni 98%"}, {"frequency_cm-1": 190, "symmetry": "Eg", "kinetic_energy_and_motion": "Ni 90%"}, {"frequency_cm-1": 212, "symmetry": "T2g", "kinetic_energy_and_motion": "Ni 86%"}, {"frequency_cm-1": 275, "symmetry": "T2g", "kinetic_energy_and_motion": "Ni 95%"}, {"frequency_cm-1": 282, "symmetry": "A1g", "kinetic_energy_and_motion": "Ni 97%"}, {"frequency_cm-1": 287, "symmetry": "Eg", "kinetic_energy_and_motion": "Ni 96%"}, {"frequency_cm-1": 296, "symmetry": "T2g", "kinetic_energy_and_motion": "Ni 99%"}, {"frequency_cm-1": 310, "symmetry": "A1g", "kinetic_energy_and_motion": "Ni 99%"}, {"frequency_cm-1": 315, "symmetry": "Eg", "kinetic_energy_and_motion": "Ni 99%"}, {"frequency_cm-1": 463, "symmetry": "Eg", "kinetic_energy_and_motion": "B 85%, Ni 15%; stretches Ni–B"}, {"frequency_cm-1": 504, "symmetry": "A1g", "kinetic_energy_and_motion": "B 96%; stretches Ni–B"}, {"frequency_cm-1": 580, "symmetry": "T2g", "kinetic_energy_and_motion": "B 98%; stretches Ni–B"}], "optical_modes_by_where_symmetry_allows_them": {"Raman": "3A1g + 4Eg + 6T2g", "infrared": "8T1u", "neither Raman nor infrared": "A2g + 2A2u + 2Eu + 4T1g + 4T2u"}}, "ground_state": {"method": "r²SCAN", "program": "dft", "energy_above_hull_meV_per_atom": 0, "magnetic_order": "none"}, "notes_on_the_results": {"notes": ["In r²SCAN the crystal has no gap, so any laser would be in resonance.", "A separate calculation of its harmonic spectrum, by frozen waves, found no imaginary mode at its own wavevectors."]}, "run_times": {"this_property": ["r²SCAN DFPT Γ-point phonons with their ground state (29 atoms, 7×7×7 k-mesh): 4.0 h on 16 vCPUs (AMD EPYC)."]}}